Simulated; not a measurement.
{"formula": "Sr2MgAu4In3", "space_group": "P-4m2", "property": "plasma frequency and Fermi velocity", "method": {"name": "r²SCAN", "program": "The DFT code and BoltzTraP2 26.3.1", "known_error": "In our tests on 28 metals, its plasma frequencies missed the measured ones by 13% in the median and were mostly too high, most of all in the magnets Fe and FeSn, at 1.7 and 2.6 times the measured."}, "notes": ["BoltzTraP2 interpolated the bands from 544 irreducible k-points. The sums over the Fermi surface are at 300 K, without spin–orbit coupling. The plasma frequency is Drude's, unscreened. All electrons are taken to have one mean free path λ, which isn't calculated. Correlations that make electrons heavier are left out."], "structure": {"cell": {"a": 4.741, "c": 11.067}, "sites": [["Sr", "2g", 0, 0.5, 0.2618], ["Mg", "1a", 0, 0, 0], ["Au", "1c", 0.5, 0.5, 0.5], ["Au", "1d", 0, 0, 0.5], ["Au", "2g", 0, 0.5, 0.8711], ["In", "1b", 0.5, 0.5, 0], ["In", "2g", 0, 0.5, 0.6271]], "relaxed_in": "r²SCAN", "starting_structure": "a calculated one from the Alexandria database"}, "values": {"plasma_frequency_eV": 4.69, "rms_fermi_velocity_1e5_m_per_s": 6.25, "resistivity_times_mean_free_path_1e-16_ohm_m2": 15.0, "lowest_plasma_frequency_eV": 4.09, "highest_plasma_frequency_eV": 4.96, "resistivity_times_mean_free_path_along_best_axis_1e-16_ohm_m2": 13.0, "resistivity_times_mean_free_path_along_worst_axis_1e-16_ohm_m2": 21.6}, "ground_state": {"method": "r²SCAN", "program": "dft", "energy_above_hull_meV_per_atom": 41, "magnetic_order": "none"}, "notes_on_the_results": {"notes": ["The plasma frequency is 4.96 eV in the ab plane and 4.09 along c, with a root mean square of 4.69. On their own k-mesh, these sums have 0.54 states per eV and atom at the Fermi level.", "The resistivity times λ is 13.0 × 10⁻¹⁶ Ω m² in the ab plane and 21.6 along c, with a harmonic mean of 15.0."]}, "run_times": {"this_property": ["r²SCAN single point with band energies (10 atoms, 196 k-points, bands at 40 k-points): 31 s on 4 vCPUs (AMD EPYC).", "r²SCAN single point with band energies, 6 runs (10 atoms, 196 k-points): from 15 s (bands at 216 k-points) to 49 s (bands at 320 k-points) on 16 vCPUs (AMD EPYC), summing to 3.1 min.", "BoltzTraP2, band interpolation and Boltzmann transport, 4 runs (10 atoms, 8 bands): from 4 s (92 irreducible k-points) to 10 s (544 irreducible k-points) on 4 vCPUs (AMD EPYC), summing to 28 s.", "Together these used 54 vCPU-minutes."]}}